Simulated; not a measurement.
{"series": "Ions by the loss of F from PF₃₋ₙClₙ, in the gas", "what_changes": "the number of F ligands that Cl replaces, n", "about": "These values are gathered from the members' own records, and the series may have further members that aren't given here. A pair of members is compared in the methods that have both. The methods disagree on it if two put it in opposite orders, each by more than any stated margin, and it's otherwise too close to tell if one is within that margin. Signs are counted likewise. A percentage is null where the mean size is within the margin. Agreement between methods doesn't show that they're right.", "quantities": [{"quantity": "the threshold at 0 K of dissociative attachment, with the electron on what is lost, in eV", "methods_and_checks": ["A threshold is the least energy that an electron has to bring for the parts at rest, with no barrier or resonance calculated, and a negative one means that the step gives out energy. Single points in PySCF, in a triple-zeta basis with diffuse functions (quadruple zeta for CCSD(T)), on ωB97X-D3(BJ) structures, with a shared spin–orbit shift and, unless the value is vertical, zero-point energy. A member may never have been made. Each ion has the lowest form that any start reached. Other isomers weren't searched for, and may lie lower. Thresholds of attachment aren't checked against measurements."], "members": [{"member": "e⁻ + PF3 → PF2 + F⁻", "ωB97M-V": 2.32, "PBE0-D3(BJ)": 2.2, "r²SCAN-D4": 2.23, "B2GP-PLYP-D3(BJ)": 2.17, "CCSD(T)": 2.3}, {"member": "e⁻ + PF2Cl → PFCl + F⁻", "ωB97M-V": 2.02, "PBE0-D3(BJ)": 1.9, "r²SCAN-D4": 1.92, "B2GP-PLYP-D3(BJ)": 1.86, "CCSD(T)": 1.97}, {"member": "e⁻ + PFCl2 → PCl2 + F⁻", "ωB97M-V": 1.72, "PBE0-D3(BJ)": 1.6, "r²SCAN-D4": 1.62, "B2GP-PLYP-D3(BJ)": 1.56, "CCSD(T)": 1.65}], "agreement": {"margin": 0.05, "all methods": {"on_each_member's_sign": {"agree": 3, "disagree": 0}, "on_each_pair's_order": {"agree": 3, "disagree": 0}}, "PBE0-D3(BJ) against ωB97M-V": {"on_each_member's_sign": {"agree": 3, "disagree": 0}, "on_each_pair's_order": {"agree": 3, "disagree": 0}, "mean_difference": -0.12, "mean_absolute_difference_as_percent_of_the_mean_size": 5.9, "mean_absolute_difference_in_changes_between_members_as_percent_of_their_mean_size": 0.0}, "r²SCAN-D4 against ωB97M-V": {"on_each_member's_sign": {"agree": 3, "disagree": 0}, "on_each_pair's_order": {"agree": 3, "disagree": 0}, "mean_difference": -0.0967, "mean_absolute_difference_as_percent_of_the_mean_size": 4.8, "mean_absolute_difference_in_changes_between_members_as_percent_of_their_mean_size": 1.7}, "B2GP-PLYP-D3(BJ) against ωB97M-V": {"on_each_member's_sign": {"agree": 3, "disagree": 0}, "on_each_pair's_order": {"agree": 3, "disagree": 0}, "mean_difference": -0.157, "mean_absolute_difference_as_percent_of_the_mean_size": 7.8, "mean_absolute_difference_in_changes_between_members_as_percent_of_their_mean_size": 1.7}, "CCSD(T) against ωB97M-V": {"on_each_member's_sign": {"agree": 3, "disagree": 0}, "on_each_pair's_order": {"agree": 3, "disagree": 0}, "mean_difference": -0.0467, "mean_absolute_difference_as_percent_of_the_mean_size": 2.3, "mean_absolute_difference_in_changes_between_members_as_percent_of_their_mean_size": 8.3}}}, {"quantity": "the threshold at 0 K of dissociative ionisation, in eV", "methods_and_checks": ["A threshold is the least energy that an electron has to bring for the parts at rest, with no barrier or resonance calculated, and a negative one means that the step gives out energy. Single points in PySCF, in a triple-zeta basis with diffuse functions (quadruple zeta for CCSD(T)), on ωB97X-D3(BJ) structures, with a shared spin–orbit shift and, unless the value is vertical, zero-point energy. A member may never have been made. Each ion has the lowest form that any start reached. Other isomers weren't searched for, and may lie lower. The check that follows covers only the members that are marked as within it. On 16 measured thresholds of dissociative ionisation (of halomethanes, three hydrides and three carbonyls), ωB97M-V is off by a mean of 0.25 eV (2.1%), which passes the limit of 3% that was set beforehand, as do its trends."], "members": [{"member": "e⁻ + PF3 → PF2⁺ + F + 2 e⁻", "ωB97M-V": 14.38, "PBE0-D3(BJ)": 14.45, "r²SCAN-D4": 14.55, "B2GP-PLYP-D3(BJ)": 14.4, "CCSD(T)": 14.46}, {"member": "e⁻ + PF2Cl → PFCl⁺ + F + 2 e⁻", "ωB97M-V": 13.94, "PBE0-D3(BJ)": 13.95, "r²SCAN-D4": 14.04, "B2GP-PLYP-D3(BJ)": 13.93, "CCSD(T)": 13.99}, {"member": "e⁻ + PFCl2 → PCl2⁺ + F + 2 e⁻", "ωB97M-V": 13.55, "PBE0-D3(BJ)": 13.52, "r²SCAN-D4": 13.6, "B2GP-PLYP-D3(BJ)": 13.51, "CCSD(T)": 13.58}], "agreement": {"margin": 0.05, "all methods": {"on_each_member's_sign": {"agree": 3, "disagree": 0}, "on_each_pair's_order": {"agree": 3, "disagree": 0}}, "PBE0-D3(BJ) against ωB97M-V": {"on_each_member's_sign": {"agree": 3, "disagree": 0}, "on_each_pair's_order": {"agree": 3, "disagree": 0}, "mean_difference": 0.0167, "mean_absolute_difference_as_percent_of_the_mean_size": 0.3, "mean_absolute_difference_in_changes_between_members_as_percent_of_their_mean_size": 12.0}, "r²SCAN-D4 against ωB97M-V": {"on_each_member's_sign": {"agree": 3, "disagree": 0}, "on_each_pair's_order": {"agree": 3, "disagree": 0}, "mean_difference": 0.107, "mean_absolute_difference_as_percent_of_the_mean_size": 0.8, "mean_absolute_difference_in_changes_between_members_as_percent_of_their_mean_size": 14.5}, "B2GP-PLYP-D3(BJ) against ωB97M-V": {"on_each_member's_sign": {"agree": 3, "disagree": 0}, "on_each_pair's_order": {"agree": 3, "disagree": 0}, "mean_difference": -0.01, "mean_absolute_difference_as_percent_of_the_mean_size": 0.2, "mean_absolute_difference_in_changes_between_members_as_percent_of_their_mean_size": 7.2}, "CCSD(T) against ωB97M-V": {"on_each_member's_sign": {"agree": 3, "disagree": 0}, "on_each_pair's_order": {"agree": 3, "disagree": 0}, "mean_difference": 0.0533, "mean_absolute_difference_as_percent_of_the_mean_size": 0.4, "mean_absolute_difference_in_changes_between_members_as_percent_of_their_mean_size": 6.0}}}, {"quantity": "the threshold at 0 K of dissociative attachment, with the electron on what remains, in eV", "methods_and_checks": ["A threshold is the least energy that an electron has to bring for the parts at rest, with no barrier or resonance calculated, and a negative one means that the step gives out energy. Single points in PySCF, in a triple-zeta basis with diffuse functions (quadruple zeta for CCSD(T)), on ωB97X-D3(BJ) structures, with a shared spin–orbit shift and, unless the value is vertical, zero-point energy. A member may never have been made. Each ion has the lowest form that any start reached. Other isomers weren't searched for, and may lie lower. Thresholds of attachment aren't checked against measurements."], "members": [{"member": "e⁻ + PF3 → PF2⁻ + F", "ωB97M-V": 4.89, "PBE0-D3(BJ)": 4.79, "r²SCAN-D4": 4.93, "B2GP-PLYP-D3(BJ)": 4.88, "CCSD(T)": 4.91}, {"member": "e⁻ + PF2Cl → PFCl⁻ + F", "ωB97M-V": 4.13, "PBE0-D3(BJ)": 4.04, "r²SCAN-D4": 4.19, "B2GP-PLYP-D3(BJ)": 4.1, "CCSD(T)": 4.1}, {"member": "e⁻ + PFCl2 → PCl2⁻ + F", "ωB97M-V": 3.43, "PBE0-D3(BJ)": 3.35, "r²SCAN-D4": 3.49, "B2GP-PLYP-D3(BJ)": 3.38, "CCSD(T)": 3.36}], "agreement": {"margin": 0.05, "all methods": {"on_each_member's_sign": {"agree": 3, "disagree": 0}, "on_each_pair's_order": {"agree": 3, "disagree": 0}}, "PBE0-D3(BJ) against ωB97M-V": {"on_each_member's_sign": {"agree": 3, "disagree": 0}, "on_each_pair's_order": {"agree": 3, "disagree": 0}, "mean_difference": -0.09, "mean_absolute_difference_as_percent_of_the_mean_size": 2.2, "mean_absolute_difference_in_changes_between_members_as_percent_of_their_mean_size": 1.4}, "r²SCAN-D4 against ωB97M-V": {"on_each_member's_sign": {"agree": 3, "disagree": 0}, "on_each_pair's_order": {"agree": 3, "disagree": 0}, "mean_difference": 0.0533, "mean_absolute_difference_as_percent_of_the_mean_size": 1.3, "mean_absolute_difference_in_changes_between_members_as_percent_of_their_mean_size": 1.4}, "B2GP-PLYP-D3(BJ) against ωB97M-V": {"on_each_member's_sign": {"agree": 3, "disagree": 0}, "on_each_pair's_order": {"agree": 3, "disagree": 0}, "mean_difference": -0.03, "mean_absolute_difference_as_percent_of_the_mean_size": 0.7, "mean_absolute_difference_in_changes_between_members_as_percent_of_their_mean_size": 2.7}, "CCSD(T) against ωB97M-V": {"on_each_member's_sign": {"agree": 3, "disagree": 0}, "on_each_pair's_order": {"agree": 3, "disagree": 0}, "mean_difference": -0.0267, "mean_absolute_difference_as_percent_of_the_mean_size": 1.0, "mean_absolute_difference_in_changes_between_members_as_percent_of_their_mean_size": 6.2}}}]}